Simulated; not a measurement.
{"fragment": "HfNCl3", "formula": "HfNCl3", "face": "HfN(100)", "about": "Part of a network of reactions for the thermal atomic layer deposition of HfN on itself. The slab was cut from the crystal at rev-vdW-DF2's lattice (a = 4.529 Å), and is 6.9 Å thick, with its lowest 50% of atoms held and Hf and N outermost. In rev-vdW-DF2 it had the lowest surface energy of 6 endings with the film's own formula, of 6 low-index faces that aren't polar, each in its smallest cell. In rev-vdW-DF2's tests of this slab with Cl, CO and an adatom, a finer k-mesh than the energies' moved an energy of adsorption by up to 0.02 eV (1.1%), a wider cell (where the site was the same) by 0.01 eV (0.6%), and more held layers by 0.07 eV (3.0%), where the percentages are of those energies' mean size. Its low work function can bring the program's warning of density in the vacuum, but 7.5 Å more vacuum moved the energies of NH₃, NH₂ and Br by at most 0.001 eV (0.1% of their binding). Vibrations are taken on a rigid slab, so by the reduced mass the stretch of a bond to one of its N, other than H's, can be a quarter or more too low.", "method": "Plane-wave PAW DFT. rev-vdW-DF2 made the structures and vibrations, from starts that learned potentials proposed, and r²SCAN+rVV10, optB88-vdW and RPBE are single points on those structures. optB88-vdW is close kin to rev-vdW-DF2, so their agreement shows little, and RPBE has no dispersion, so it binds large fragments too weakly. A star marks what is adsorbed. Each fragment is alone in its cell on a clean face, where a film that grows is crowded and rough. Energies are electronic, with no zero-point energy unless they say so. The slab is Hf40N40, with its lowest 40 atoms held, in a cell of 1.03 nm² by 25 Å, with a dipole correction. Its k-mesh is 2×2 shifted for structures and 3×3 for energies, which are extrapolated from a Gaussian smearing of 0.2 eV. Each energy had a search for lower electronic states. rev-vdW-DF2's also tested for a magnet, and the other methods have spin only where it found one. Free molecules and solids were relaxed in rev-vdW-DF2 too, in cells and meshes of their own, and each method has one cutoff for them and the slab. Atoms count as bonded within 1.22 times the sum of their covalent radii plus 0.1 Å, and hollows of different stacking aren't told apart. Wavenumbers are with the slab held still, so by the reduced mass the stretch of a bond to one of its atoms is too low, by up to about half where that atom is much the lighter.", "search": "The learned potential PET-MAD relaxed 112 starts, which were made by docking it at random sites. It then tried 96 changes to the lowest. Another learned potential relaxed 144 more starts. DFT relaxed 2 of the proposed structures.", "known_errors": ["Against 9 binding energies of H, O and small molecules on Ru, Rh and Ir, derived from measurements, the mean absolute error was 0.33 eV (29% of the mean size) in rev-vdW-DF2, 0.49 (43%) in r²SCAN+rVV10, 0.33 (29%) in optB88-vdW and 0.29 (25%) in RPBE. In rev-vdW-DF2, all of them were too strong. RPBE's error is mostly that of NH₃ and two alkanes, which it binds too weakly or not at all. In rev-vdW-DF2, 7 differences between them of over 0.2 eV (0.61 on average) were 25% off, and 100% had the right sign. So rev-vdW-DF2 missed our pass mark (0.2 eV and 25%, with differences under 50% off and 85% right in sign). Trends between faces are barely tested. No measured case had a halogen, a precursor or a large ligand, or was on Mo or a compound.", "In all 26 whole reactions that were checked against tabulated enthalpies (of metal halides, carbonyls and RuO₄), all four methods put the way from the gaseous precursor to the film too far uphill, by a mean 1.6 to 1.9 eV a molecule (47% to 57% of the mean size). Their spread doesn't show this error, and how it's shared among the steps is unknown.", "A random 75 early fragments were searched again, about three times as hard and from another seed. In rev-vdW-DF2 that found a state over 0.1 eV lower (3% of a mean formation energy) in 6 of them, by at most 0.8 eV. The larger ones among them had had about 50 to 65 starts on PET-MAD, where later ones have 112."], "first_starts_that_became_something_else_on_PET-MAD": {"HfNCl2* + Cl*": 6, "Hf(NCl)Cl2*": 1}, "formation_energy_eV": {"reaction": "Hf(solid) + 3 HCl(g) + NH3(g) → HfNCl3* + 3 H2(g)", "rev-vdW-DF2": -8.29, "r²SCAN+rVV10": -9.23, "optB88-vdW": -8.85, "RPBE": -6.74, "range": "2.49 eV, 30% of their mean size (0.94 eV without RPBE)", "signs": "agree"}, "in_rev-vdW-DF2": {"bonded": "Hf to 4 Hf and 1 N; Cl to 1 Hf (×3); N to 1 Hf", "bonds_to_the_slab_Å": {"Hf1–N(s)": [2.14], "Hf1–Hf(s)": [3.0, 3.27, 3.27, 3.38], "Cl2–Hf(s)": [2.59], "Cl3–Hf(s)": [2.62], "Cl4–Hf(s)": [2.61], "N5–Hf(s)": [1.97]}, "own_bonds_Å": {"Hf1–Cl2": 2.71, "Hf1–Cl3": 2.53, "Hf1–Cl4": 2.53, "Hf1–N5": 1.9}, "bader_charge_e": -1.48, "bader_charges_e": {"Hf1": 2.06, "Cl2": -0.73, "Cl3": -0.7, "Cl4": -0.7, "N5": -1.41}, "work_function_eV": {"clean": 2.87, "with_it": 3.98}, "d_band_centre_of_the_bonded_atoms_when_clean_eV": 1.44, "largest_move_of_a_slab_atom_Å": 0.37, "wavenumbers_cm-1": "68 80 86 120 124 155 170 184 193 228 248 267 268 631 750", "poses_and_their_eV_above_it_on_the_structures_mesh": [["Hf to 4 Hf and 1 N; Cl to 1 Hf (×3); N to 1 Hf", 0.0], ["Hf to 4 Hf and 1 N; Cl to 1 Hf (×2); N to 1 Hf", 0.82]], "structure_Å": "Hf1 0.00 0.00 2.24; Cl2 2.41 -1.20 2.55; Cl3 -0.92 -2.33 2.57; Cl4 1.31 2.14 2.57; N5 -1.69 0.85 2.15; Hf(s) 1.20 2.01 -0.04; Hf(s) 2.25 -1.13 -0.03; Hf(s) -1.98 0.99 0.21; Hf(s) -0.89 -2.17 -0.04; N(s) 0.15 -0.08 0.11"}, "run_times": ["a search for a fragment's poses with the learned potential PET-MAD (85 atoms): 719 s on 16 vCPUs (Intel Xeon).", "relaxations with a learned potential, and not DFT (85 atoms): 23 s on one shared H100.", "rev-vdW-DF2 relaxation of a slab, 3 runs (80 to 85 atoms): 41 to 298 s each on 16 vCPUs (AMD EPYC, Intel Xeon).", "rev-vdW-DF2 single point on a slab, with a search for lower electronic states, 3 runs (80 to 85 atoms): 50 to 641 s each on 16 vCPUs (AMD EPYC, Intel Xeon).", "r²SCAN+rVV10 single point on a slab, with a search for lower electronic states, 2 runs (80 to 85 atoms): 185 to 258 s each on 16 vCPUs (AMD EPYC, Intel Xeon).", "optB88-vdW single point on a slab, with a search for lower electronic states, 2 runs (80 to 85 atoms): 68 to 89 s each on 16 vCPUs (AMD EPYC, Intel Xeon).", "RPBE single point on a slab, with a search for lower electronic states, 2 runs (80 to 85 atoms): 60 to 86 s each on 16 vCPUs (AMD EPYC, Intel Xeon).", "rev-vdW-DF2 force constants of an adsorbate by finite differences in the DFT code (85 atoms): 745 s on 16 vCPUs (AMD EPYC)."]}